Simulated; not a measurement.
{"formula": "ZnInON", "space_group": "Pmc2_1", "property": "spontaneous polarisation and its reversal", "method": {"name": "r²SCAN, with a search for a non-polar structure from which the Berry phase could be followed, at 0 K", "program": "The DFT code, with our own scripts for that search", "known_error": "In our tests on eight crystals a second program repeated the reference's energy within about 4 meV per atom, but those references all had sound paths to their crystals, and lay less than 200 meV per atom above them."}, "notes": ["The reference was relaxed with its symmetry held, and is given with its own axes, origin and order of sites.", "The search went on to far references, which take a large shear, or a shift of over 1.2 Å for some atom or 0.56 Å as a root mean square.", "Of two far references that were found, DFT was given only the one that a learned potential, PET-OMat, chose after relaxing each itself. No value here is the potential's.", "References were sought only in the crystal's primitive cell. An antipolar order that needs a larger cell wasn't tried, and could lie far lower, even below the crystal.", "The remaining notes are on the crystal's structure and ground state.", "The gap of an oxide of Zn, Cd, In or tetravalent Sn in r²SCAN is often half the real one."], "caution": "Some of these results are doubtful; see the notes after them.", "values": {"spontaneous_polarisation_μC_per_cm2": null, "switching_barrier_upper_bound_meV_per_atom": null, "polar_well_depth_upper_bound_meV_per_atom": null, "ideal_switching_field_upper_bound_MV_per_cm": null, "reference_energy_above_the_crystal_meV_per_atom": 88.3, "reference_structure": {"space_group": "Pmma", "cell": {"a": 4.572, "b": 3.706, "c": 6.248}, "sites": [["Zn", "2e", 0.25, 0, 0.1538], ["In", "2f", 0.25, 0.5, 0.6822], ["O", "2f", 0.25, 0.5, 0.3354], ["N", "2e", 0.25, 0, 0.8345]]}}, "structure": {"cell": {"a": 3.48, "b": 5.803, "c": 5.474}, "sites": [["Zn", "2a", 0, 0.1532, 0], ["In", "2b", 0.5, 0.3176, 0.4899], ["O", "2b", 0.5, 0.3267, 0.8824], ["N", "2a", 0, 0.1616, 0.3601]], "relaxed_in": "r²SCAN", "starting_structure": "a calculated one from the Open Quantum Materials Database"}, "ground_state": {"method": "r²SCAN", "program": "dft", "energy_above_hull_meV_per_atom": 58, "magnetic_order": "none"}, "notes_on_the_results": {"notes": ["No polarisation or barrier is given. The reference is a non-polar structure halfway to the reversed crystal, but it has no gap, or one under 0.15 eV, in r²SCAN (whose gaps are usually too narrow). Each atom is taken straight to a nearby place of its kind in the reversed copy, so routes on which a group turns far, and most on which layers slide, aren't tried.", "With no path to it, a reference this high says little of how firmly the crystal is polar, and no depth is given for the polar well.", "A far one, in space group P4/mmm, lies 198 meV per atom above the crystal. It gives no polarisation, since it has no gap, or one under 0.15 eV, in r²SCAN (whose gaps are usually too narrow)."]}, "run_times": {"this_property": ["r²SCAN relaxation, 3 runs (8 atoms): from 12 s (180 k-points, 4 steps) to 18 s (168 k-points, 10 steps) on 4 vCPUs (AMD EPYC), summing to 47 s.", "r²SCAN relaxation, 3 runs (8 atoms): from 8 s (336 k-points, 3 steps) to 13 s (972 k-points, 6 steps) on 16 vCPUs (AMD EPYC), summing to 32 s.", "r²SCAN single point (8 atoms, 800 k-points): 17 s on 4 vCPUs (AMD EPYC).", "r²SCAN single point with band energies, 2 runs (8 atoms, 420 k-points): 8 s (bands at 351 k-points) and 8 s (bands at 1,095 k-points) on 16 vCPUs (AMD EPYC).", "r²SCAN single point with band energies (8 atoms, 420 k-points, bands at 11 k-points): 10 s on 4 vCPUs (AMD EPYC).", "The learned potential PET-OMat, screening of polarisation-switching paths (8 atoms, 2 paths): 9 s on 4 vCPUs (AMD EPYC).", "Together these used 18 vCPU-minutes."]}}